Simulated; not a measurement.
{"film": "amorphous In–Zn oxide (In:Zn = 1:3)", "defect": "one added H", "method": "Plane-wave PAW DFT in VASP 6.6.1, with the potentials In_d, Ga_d_GW, Zn, O and H, at 450 eV, in a periodic amorphous cell of about 72 metal atoms, made self-consistent at the one k-point (¼, ¼, ¼). Each run begins with a rough one in PBEsol, which in a charged cell gives a BRMIX warning, as it starts from neutral atoms. Every run is a single point at a structure that r²SCAN relaxed in our DFT code, in a cell that a learned potential had quenched. A defect's structure is a minimum from a search about one site. It needn't be the lowest there, nor its charge the stable one. The cell has one defect for about 100 O, and a uniform background cancels any charge. Its O are matched to the perfect film's by the least movement, which also names any vacant site, and a distance from the defect is from the nearest of that site and its H. r²SCAN and LAK are meta-GGAs, and HSE06 is a screened hybrid. A quadrupole coupling, as NMR sees it, is C_Q = eQV_zz/h, where V_zz is the largest principal value in size of the electric field gradient at the nucleus, with the atoms at rest and no spin. η is that tensor's asymmetry, from 0 to 1, and near 1 the sign of C_Q means little. Q is 2.85783 for ²H, −25.58 for ¹⁷O, 772 for ¹¹⁵In, 107 for ⁷¹Ga and 122 for ⁶⁷Zn, in mb (Pyykkö, Mol. Phys. 116, 1328, 2018), the last good to 8%. The cores are frozen, so their polarisation is left out. The atoms described are any H, any hydroxyl's O, the nearest metal to any H on metal and, where electrons are trapped, the nearby metal or pair of metals whose spheres gain most s electrons in r²SCAN. Beside an H, those must also match the metals that hold the electrons in our DFT code. If that leaves no O or no metal, the most changed one is added, which is that within 4 Å whose 1s level the defect moves most, up or down. In, Ga and Zn count as bonded to O within 2.65, 2.35 and 2.5 Å, and to H within 2.45, 2.2 and 2.25, and H to O within 1.3.", "film's_making": "The film is modelled by 7 cubic, periodic and stoichiometric cells of 153 atoms, with no surface and no hydrogen of their own. A learned potential cooled each from a melt, at 30 K/ps from 1,900 to 700 K, at no pressure. Most compositions were cooled more slowly, but those like this one then tend to crystallise. 3 more of this film's cells were dropped for beginning to crystallise. r²SCAN relaxed the cells to zero pressure, though a cube keeps a shear stress of about 1 GPa, and aged them: it put a vacancy (neutral, and +2) or a proton at each O, or a hydride beside each metal atom, relaxed, undid that and relaxed again, and kept any form that was over 0.04 eV lower with no O–O or metal–metal bond. A wider search can still find lower ones. A sputtered or ALD film isn't made so, and its structure may differ.", "known_errors": "Against PySCF's r²SCAN with all electrons in 11 small molecules, the gradients at In, Ga and Zn were on average 10 to 12% too small with the usual potentials, and 2 to 4% with semicore ones, which free the next s and p shells. With either they were about 4% too small at O, and 3% too large at H. In four cells of amorphous InGaZnO₄, semicore potentials raised In's by 10%, Ga's by 9% and Zn's by 4%. No value here is corrected for that. In five defects' cells with the usual potentials, a cutoff of 600 eV or four k-points moved an element's in r²SCAN by under 1% on average. No larger cell was tried, and no second code has repeated a film.", "lab_check": "Against seven measured couplings of Zn, Ga and O in crystalline oxides and hydroxides, r²SCAN's median miss was 20%, which misses our bar of 15%, LAK's 20% and HSE06's 18%. r²SCAN's were 20 to 26% too small at three Ga, 43% at the one Zn, and up to 17% too large at three O. With semicore potentials, which we tried afterwards, its median miss was 18%. We found none at In or H, or in a film.", "series": "Quadrupole couplings: added H atoms in amorphous In–Zn oxide (In:Zn = 1:3)", "cell": {"name": "cell 1, site 129", "atoms_with_no_defect": "In18 Zn54 O81", "side_Å": 12.35, "film's_density_g/cm³": 6.03}, "charge": "−1", "hydrogen_is": "H on metal", "atoms_within_4_Å_of_the_defect_or_described_below,_by_their_numbers_in_this_cell,_xyz_in_Å": "H 153: 0.00 0.00 0.00; Zn 71: 0.82 -0.76 -1.16; Zn 19: -1.49 1.11 -0.08; O 111: 1.24 -0.78 2.16; O 152: -2.41 -0.61 -0.90; O 113: -0.13 2.58 -0.70; O 104: -1.72 1.22 1.91; In 13: -0.73 -0.48 2.79; O 133: 1.54 0.72 -2.42; Zn 24: 2.53 0.43 1.49; Zn 48: 1.14 -2.57 1.12; O 95: -0.18 -1.87 -2.44; O 144: 2.17 -2.13 -0.52; In 8: 1.94 2.26 -0.96; Zn 55: -1.62 -0.60 -2.70; O 136: -0.68 -2.64 1.87; In 11: -2.36 -2.35 0.50; O 129: 3.37 0.44 -0.34; O 137: 2.63 2.45 1.03; O 139: -1.37 1.36 -3.24; O 84: -2.89 -1.13 2.21; O 83: -2.87 2.55 -0.58; Zn 23: -1.50 2.96 -2.10", "about_this_form": ["This form came from a search for H on metal, which usually isn't the lowest at this charge: in r²SCAN a hydroxyl beside a metal–metal bond is often lower."], "nuclei": [{"nucleus": "²H of atom 153", "is": "an H on metal", "neighbours_(and_how_many_O_each_metal_has)": "Zn at 1.61 Å (3 O), Zn at 1.86 Å (4 O); nearest O at 2.61 and 2.65 Å", "C_Q_MHz": {"r²SCAN": 0.064, "LAK": 0.065, "HSE06": 0.066}, "η": {"r²SCAN": 0.19, "LAK": 0.19, "HSE06": 0.19}}, {"nucleus": "¹⁷O of atom 111", "is": "the most changed O within 4 Å", "neighbours_(and_how_many_O_each_metal_has)": "Zn at 1.89 Å (4 O), Zn at 2.07 Å (5 O), In at 2.10 Å (6 O), In at 2.42 Å (6 O)", "from_the_defect_Å": 2.61, "in_the_perfect_film": "Zn at 1.97 Å (4 O), Zn at 1.98 Å (4 O), In at 2.23 Å (6 O), Zn at 2.46 Å (5 O)", "moved_from_there_Å": 1.7, "in_the_perfect_film_in_r²SCAN": {"C_Q_MHz": 4.44, "η": 0.48}, "C_Q_MHz": {"r²SCAN": 2.42, "LAK": 2.31, "HSE06": 2.5}, "η": {"r²SCAN": 0.41, "LAK": 0.36, "HSE06": 0.42}}, {"nucleus": "⁶⁷Zn of atom 71", "is": "the nearest metal to an H on metal", "neighbours": "O at 1.97, 2.02 and 2.07 Å; H at 1.61 Å; nearest metal Zn at 2.90 Å", "from_the_defect_Å": 1.61, "in_the_perfect_film": "O at 1.98, 1.98, 2.05 and 2.11 Å; nearest metal Zn at 2.87 Å", "moved_from_there_Å": 0.17, "in_the_perfect_film_in_r²SCAN": {"C_Q_MHz": -20.6, "η": 0.78}, "C_Q_MHz": {"r²SCAN": -15.2, "LAK": -15.7, "HSE06": -16.0}, "η": {"r²SCAN": 0.42, "LAK": 0.42, "HSE06": 0.41}}], "other_atoms_within_4_Å": {"columns": "the atom (and its neighbours), its distance from the defect in Å, C_Q in MHz in the perfect film in r²SCAN, the same here in r²SCAN, LAK and HSE06, and η here in r²SCAN", "rows": ["Zn 19 (4 O and 1 H, was 5 O) 1.86 9.9 -3.6 -3.9 -4.0 0.17", "O 152 (In2Zn2) 2.65 3.31 2.84 2.72 2.93 0.52", "O 113 (InZn3) 2.67 -2.39 -2.64 -2.47 -2.83 0.48", "O 104 (In2Zn2) 2.85 -1.79 -1.85 -1.77 -1.96 0.93", "In 13 (6 O) 2.92 -227 -229 -227 -241 0.80", "O 133 (In2Zn2) 2.96 -1.93 -1.96 -1.92 -1.98 0.30", "Zn 24 (4 O) 2.96 20.7 -22.4 -22.7 -23.6 0.75", "Zn 48 (5 O, was 4 O) 3.03 -24.8 -18.4 -18.8 -19.0 0.85", "O 95 (Zn4) 3.08 3.02 2.28 2.19 -2.35 1.00", "O 144 (InZn3) 3.09 3.15 3.35 3.19 3.50 0.76", "In 8 (6 O) 3.13 265 236 236 246 0.27", "Zn 55 (4 O) 3.21 20.2 20.2 20.6 20.5 0.33", "O 136 (In3Zn2, was In2Zn2) 3.31 1.25 -2.21 -2.14 -2.25 0.38", "In 11 (6 O) 3.37 285 270 267 282 0.21", "O 129 (In3Zn) 3.41 4.14 4.27 4.02 4.46 0.50", "O 137 (InZn3) 3.73 1.92 1.91 1.87 1.96 0.21", "O 139 (InZn3) 3.77 1.91 2.09 1.98 2.16 0.68", "O 84 (In4) 3.81 -2.22 -1.85 -1.72 -1.95 0.38", "O 83 (Zn4) 3.88 2.71 2.77 2.68 2.82 0.83", "Zn 23 (4 O) 3.93 21.6 21.7 22.3 22.2 0.95"]}, "run_times": ["r²SCAN ground state, with core levels and field gradients, in VASP, 2 runs (153 to 154 atoms): 464 to 519 s each on 16 vCPUs (AMD EPYC).", "LAK ground state, with core levels and field gradients, in VASP (154 atoms): 600 s on 16 vCPUs (AMD EPYC).", "HSE06 ground state, with core levels and field gradients, in VASP (154 atoms): 2,721 s on 16 vCPUs (AMD EPYC)."]}